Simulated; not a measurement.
{"formula": "SrVO3", "space_group": "Pm-3m", "property": "phonon-limited electrical resistivity", "method": {"name": "An attempt at harmonic phonons and their coupling to the electrons by linear response in r²SCAN, without spin–orbit coupling, and then at the Boltzmann equation, whose result our own script scales to the converged plasma energy", "program": "dft", "known_error": "In our tests it gave 0.35 to 1.6 times the measured resistivities of 37 compounds, and typically 0.85 times."}, "notes": ["Spin fluctuations are left out, and if they are strong here they would add to the resistivity.", "The remaining notes are on the crystal's structure and ground state.", "Without a U, r²SCAN can turn an insulating oxide or halide with moments into a metal.", "r²SCAN can give a metal moments that are too large, or that the real one lacks, and can choose the wrong order."], "caution": "Some of these results are doubtful; see the notes after them.", "structure": {"cell": {"a": 3.841}, "sites": [["Sr", "1a", 0, 0, 0], ["V", "1b", 0.5, 0.5, 0.5], ["O", "3c", 0, 0.5, 0.5]], "relaxed_in": "r²SCAN", "starting_structure": "a measured one from the Crystallography Open Database"}, "values": {"resistivity_300K_microohm_cm": null}, "measured": ["The measured resistivity is 26 μΩ cm, at 300 K, on a single crystal (quoted by Oka et al., arXiv:1512.03588, 2015).", "A measured resistivity includes scattering by defects, and in a magnet by spins."], "ground_state": {"method": "r²SCAN", "program": "dft", "energy_above_hull_meV_per_atom": 0, "magnetic_order": "ferromagnetic"}, "notes_on_the_results": {"notes": ["No value is given. The ground state has moments, which a run in PBEsol didn't keep, and this calculation is of the crystal without them.", "The run's numbers follow all the same. They may be far off.", "The DFT code relaxed the crystal again in r²SCAN, where its volume is 1.0% smaller. Linear response gave its harmonic phonons and their coupling to the electrons, on a mesh that stands for a supercell 13 Å wide. The electrons' smearing of 0.4 eV, with which the phonons were calculated, can hide a weak charge-density wave.", "By the Boltzmann equation, phonons give a perfect crystal 13.9 μΩ cm at 300 K.", "Carriers, in r²SCAN: a plasma energy of 4.20 eV, 0.32 states per eV per atom at the Fermi level, and a root mean square speed of 0.48 × 10⁶ m/s.", "Scattering: λ = 0.22, and λ_tr = 0.28 with each collision counted by how much it turns the current. Half of λ_tr comes from phonons under 47.1 meV. The lifetime, by Drude's formula, is 20.0 fs.", "In μΩ cm, the resistivity is 1207 λ_tr over the square of the plasma energy in eV, times 0.76 for how fully 300 K excites the phonons, and times 0.96 for the rest: the current favours the states that scatter least, and the bands change within kT of the Fermi level. With only the temperature and the phonons' excitation changed, as in Ziman's formula, it rises by 0.499% per K at 300 K, and falls to 0.74 μΩ cm at 77 K, where that formula errs high.", "The mean free path, weighted by the current, is 10.1 nm. A square wire 8 nm wide would have 21.8 μΩ cm, if its walls scatter every electron diffusely.", "By Drude's formula, the resistivity is scaled from the plasma energy on the Fermi surface's mesh to the converged one. The mean free path isn't scaled, and its change with the mesh isn't given. With an eighth of the points on the mesh for the Fermi surface, the resistivity comes out 1% lower, and the wire's differs by 3%. The full mesh's density of states is within 3% of the converged one. The phonons' own mesh wasn't refined.", "The remaining notes are on the crystal's structure and ground state.", "The V ions lie on a symmetry axis and, by a rough count from the net moment, may have their d level partly filled, and no run started from a Jahn–Teller distortion that alternates from ion to ion. So r²SCAN could have missed a gap that needs such a distortion, or an order of the orbitals or charges."]}, "run_times": {"this_property": ["r²SCAN single point, 2 runs (5 atoms): 1 s (256 k-points) and 2 s (1,458 k-points) on 4 vCPUs (Intel Xeon).", "r²SCAN relaxation (5 atoms, 686 k-points, 4 steps): 5 s on 4 vCPUs (Intel Xeon).", "r²SCAN DFPT electron–phonon coupling with its ground state, Boltzmann resistivity and Eliashberg equations (5 atoms, 864 k-points, 32-point q-mesh, 16,384-point fine k- and q-mesh): 11 min on 16 vCPUs (Intel Xeon).", "Together these used 2.9 vCPU-hours."]}}